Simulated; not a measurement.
{"fragment": "PF", "formula": "PF", "face": "Ir(111)", "about": "Part of a network of reactions for the thermal atomic layer deposition of Ir on itself. The slab was cut from the crystal at rev-vdW-DF2's lattice (a = 3.859 Å), and is 11.1 Å thick, with its lowest 67% of atoms held. In rev-vdW-DF2's tests of this slab with Cl, CO and an adatom, a finer k-mesh than the energies' moved an energy of adsorption by up to 0.02 eV (1.0%), a wider cell (where the site was the same) by 0.05 eV (2.3%), and more held layers by 0.06 eV (2.9%), where the percentages are of those energies' mean size.", "method": "Plane-wave PAW DFT. rev-vdW-DF2 made the structures and vibrations, from starts that learned potentials proposed, and r²SCAN+rVV10, optB88-vdW and RPBE are single points on those structures. optB88-vdW is close kin to rev-vdW-DF2, so their agreement shows little, and RPBE has no dispersion, so it binds large fragments too weakly. A star marks what is adsorbed. Each fragment is alone in its cell on a clean face, where a film that grows is crowded and rough. Energies are electronic, with no zero-point energy unless they say so. The slab is Ir96, with its lowest 64 atoms held, in a cell of 1.03 nm² by 27.5 Å, with a dipole correction. Its k-mesh is 2×2 shifted for structures and 3×3 shifted for energies, which are extrapolated from a Gaussian smearing of 0.2 eV. Each energy had a search for lower electronic states. rev-vdW-DF2's also tested for a magnet, and the other methods have spin only where it found one. Free molecules and solids were relaxed in rev-vdW-DF2 too, in cells and meshes of their own, and each method has one cutoff for them and the slab. Atoms count as bonded within 1.22 times the sum of their covalent radii plus 0.1 Å, and hollows of different stacking aren't told apart. Wavenumbers are with the slab held still, so by the reduced mass the stretch of a bond to one of its atoms is too low, by up to about half where that atom is much the lighter.", "search": "The learned potential PET-MAD relaxed 40 starts, which were made by docking it at random sites. It then tried 16 changes to the lowest. Another learned potential relaxed 48 more starts. DFT relaxed 2 of the proposed structures.", "known_errors": ["Against 9 binding energies of H, O and small molecules on Ru, Rh and Ir, derived from measurements, the mean absolute error was 0.33 eV (29% of the mean size) in rev-vdW-DF2, 0.49 (43%) in r²SCAN+rVV10, 0.33 (29%) in optB88-vdW and 0.29 (25%) in RPBE. In rev-vdW-DF2, all of them were too strong. RPBE's error is mostly that of NH₃ and two alkanes, which it binds too weakly or not at all. In rev-vdW-DF2, 7 differences between them of over 0.2 eV (0.61 on average) were 25% off, and 100% had the right sign. So rev-vdW-DF2 missed our pass mark (0.2 eV and 25%, with differences under 50% off and 85% right in sign). Trends between faces are barely tested. No measured case had a halogen, a precursor or a large ligand, or was on Mo or a compound.", "A random 75 early fragments were searched again, about three times as hard and from another seed. In rev-vdW-DF2 that found a state over 0.1 eV lower (3% of a mean formation energy) in 6 of them, by at most 0.8 eV. The larger ones among them had had about 50 to 65 starts on PET-MAD, where later ones have 112."], "first_starts_that_became_something_else_on_PET-MAD": {"F* + P*": 4}, "formation_energy_eV": {"reaction": "HF(g) + PH3(g) → PF* + 2 H2(g)", "rev-vdW-DF2": -2.7, "r²SCAN+rVV10": -3.06, "optB88-vdW": -2.61, "RPBE": -2.05, "range": "1.01 eV, 39% of their mean size (0.45 eV without RPBE)", "signs": "agree"}, "in_rev-vdW-DF2": {"bonded": "P to 3 Ir", "bonds_to_the_slab_Å": {"P2–Ir(s)": [2.24, 2.25, 2.25]}, "own_bonds_Å": {"F1–P2": 1.59}, "bader_charge_e": 0.22, "bader_charges_e": {"F1": -0.78, "P2": 1.0}, "work_function_eV": {"clean": 5.75, "with_it": 5.71}, "d_band_centre_of_the_bonded_atoms_when_clean_eV": -2.13, "largest_move_of_a_slab_atom_Å": 0.14, "wavenumbers_cm-1": "107 109 299 299 305 838", "poses_and_their_eV_above_it_on_the_structures_mesh": [["P to 3 Ir", 0.0], ["P to 3 Ir", 0.12]], "structure_Å": "F1 0.00 0.00 3.17; P2 0.00 0.00 1.58; Ir(s) -1.46 -0.82 0.08; Ir(s) 1.44 -0.83 0.09; Ir(s) -0.02 1.68 0.08"}, "run_times": ["a search for a fragment's poses with the learned potential PET-MAD (98 atoms): 175 s on 16 vCPUs (AMD EPYC).", "relaxations with a learned potential, and not DFT (98 atoms): 9 s on one shared H100.", "rev-vdW-DF2 relaxation of a slab, 3 runs (96 to 98 atoms): 58 to 140 s each on 16 vCPUs (AMD EPYC).", "rev-vdW-DF2 single point on a slab, with a search for lower electronic states, 3 runs (96 to 98 atoms): 30 to 750 s each on 16 vCPUs (AMD EPYC).", "r²SCAN+rVV10 single point on a slab, with a search for lower electronic states, 2 runs (96 to 98 atoms): 206 to 421 s each on 16 vCPUs (AMD EPYC).", "optB88-vdW single point on a slab, with a search for lower electronic states, 2 runs (96 to 98 atoms): 52 to 120 s each on 16 vCPUs (AMD EPYC).", "RPBE single point on a slab, with a search for lower electronic states, 2 runs (96 to 98 atoms): 39 to 104 s each on 16 vCPUs (AMD EPYC).", "rev-vdW-DF2 force constants of an adsorbate by finite differences in the DFT code (98 atoms): 406 s on 16 vCPUs (AMD EPYC)."]}